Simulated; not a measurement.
{"material": "amorphous Ge₁₆S₅₀Te₃₄", "nominal_atomic_percent": {"Ge": 16.0, "S": 50.0, "Te": 34.0}, "how_its_cells_were_made": "A learned potential (a NEP) cooled 6 melts of about 100 atoms (starting temperature 1200 K) at 0.7 K/ps, under 0.3 GPa, and another, PET-MAD, annealed them. VASP, in r²SCAN+rVV10 without spin, then relaxed each glass's atoms and volume at 0 K. The melts were cooled under a load, which was chosen to bring six trial glasses near their measured densities. So fast a quench leaves more disorder than a real glass has, and the composition may really crystallise or unmix.", "cell": "Number 5 of 6. One cell's values scatter about the glass's.", "atoms_in_the_cell": {"Ge": 16, "S": 50, "Te": 34}, "structure": {"method": "A learned potential's quench, last relaxed in r²SCAN+rVV10 by our DFT code.", "cubic_cell_side_angstrom": 14.478, "positions_angstrom": {"Ge": [[2.26, 7.04, 12.68], [10.37, 9.72, 4.34], [12.74, 10.76, 2.84], [10.66, 6.49, 3.21], [5.09, 8.52, 13.03], [4.29, 6.66, 10.11], [10.31, 0.28, 9.27], [0.88, 0.2, 7.29], [3.47, 1.05, 5.23], [6.9, 9.42, 5.24], [12.3, 12.68, 8.49], [14.04, 6.35, 7.57], [13.7, 5.99, 4.75], [13.85, 5.26, 13.26], [5.0, 7.26, 7.31], [1.12, 3.52, 6.37]], "S": [[3.28, 2.91, 6.44], [10.09, 7.64, 5.06], [14.4, 9.5, 2.02], [4.66, 7.56, 0.55], [9.59, 2.75, 6.87], [0.16, 7.37, 13.15], [2.34, 0.83, 8.85], [14.37, 12.71, 7.69], [9.97, 6.11, 8.28], [10.75, 13.75, 7.3], [10.49, 4.36, 3.69], [6.58, 8.35, 3.31], [0.72, 4.34, 4.31], [13.03, 12.77, 1.97], [7.1, 8.03, 6.99], [3.86, 8.44, 8.84], [12.88, 6.76, 2.84], [3.58, 5.99, 14.23], [3.07, 9.06, 12.26], [8.61, 6.45, 9.82], [12.24, 10.72, 5.04], [3.01, 1.67, 3.11], [5.31, 14.43, 5.75], [11.9, 5.8, 14.2], [6.42, 10.28, 13.01], [10.79, 9.85, 2.15], [8.27, 14.46, 10.09], [5.23, 5.38, 8.55], [13.75, 3.99, 11.51], [3.88, 6.96, 5.43], [13.53, 7.39, 9.49], [11.94, 10.49, 8.56], [0.15, 7.68, 5.89], [1.86, 13.99, 5.42], [3.02, 11.78, 10.02], [9.39, 7.07, 1.47], [14.02, 1.94, 6.9], [1.22, 4.93, 8.07], [5.08, 10.63, 5.74], [4.45, 12.76, 0.5], [2.49, 5.67, 10.94], [6.89, 0.68, 2.7], [3.45, 9.97, 2.63], [8.6, 10.88, 5.12], [11.9, 13.69, 10.45], [4.28, 3.26, 2.82], [5.92, 6.99, 11.64], [6.45, 11.62, 8.48], [0.02, 11.94, 12.51], [12.47, 5.15, 6.43]], "Te": [[0.69, 4.12, 0.77], [4.84, 0.45, 12.39], [7.71, 5.23, 1.43], [0.85, 0.74, 10.82], [13.0, 2.38, 1.04], [8.81, 8.87, 10.1], [8.58, 12.82, 0.84], [4.5, 13.03, 8.5], [13.84, 14.1, 13.38], [1.59, 0.17, 0.56], [11.32, 2.71, 12.23], [11.31, 14.18, 3.08], [13.12, 1.64, 3.74], [10.49, 2.86, 9.45], [10.07, 12.49, 13.07], [8.61, 4.97, 6.66], [9.83, 3.4, 1.47], [5.43, 2.4, 10.53], [9.69, 8.51, 12.72], [2.37, 13.09, 11.93], [1.72, 10.92, 1.23], [14.21, 9.63, 9.05], [10.44, 5.62, 12.28], [6.11, 11.19, 0.85], [8.67, 1.84, 13.31], [2.83, 2.18, 13.72], [7.22, 1.37, 6.65], [8.49, 1.8, 4.15], [5.95, 2.37, 1.28], [5.73, 6.19, 4.02], [4.6, 11.85, 3.72], [6.98, 3.79, 12.36], [7.78, 12.13, 10.45], [11.82, 10.32, 13.06]]}}, "density": {"method": "The volume that VASP's r²SCAN+rVV10 gave after the learned potential's quench.", "known_error": "It was about 4% under the measured density in 32 chalcogenide glasses and films.", "g_per_cm3": 3.89}, "thermal_conductivity": {"method": "Calculated by the harmonic theory of Allen and Feldman, in r²SCAN+rVV10 without spin, by our plane-wave PAW DFT code. That relaxed the cell's atoms again at its volume, to 0.003 eV/Å, and found its force constants by perturbation theory, at 300 eV and Γ. They were interpolated to 4×4×4 wavevectors, with the long-ranged forces of the Born charges. A mode's diffusivity sums its couplings to the others by the heat flux, and we gave that sum's delta function a Gaussian's standard deviation of 0.45 meV, which is four spacings of the lower half of the modes. The modes have Bose–Einstein statistics, and the structure is frozen at every temperature. Anharmonicity, the long free paths of sound waves, any electrons' heat and a film's interfaces are left out.", "known_error": "It usually reads low, and it failed its check on changes. For about 35 chalcogenide glasses and films at room temperature, it gave a median of about 0.75 of the measured value, and 0.6 to 1.15 for eight in ten. Most bulk selenides read about 0.7, as did Ge₂Sb₂Te₅, the best-measured film, while one laboratory's films and two Te-rich glasses mostly read high. It followed the changes among bulk Ge–Ga–Se glasses, but among like tellurides it did worse than assuming none. Other temperatures are unchecked, and many such glasses soften or crystallise below 600 K.", "at_300_k_w_per_m_k": 0.15, "along_x_y_and_z_at_300_k_w_per_m_k": [0.171, 0.141, 0.137], "by_temperature_w_per_m_k": {"100 K": 0.132, "150 K": 0.141, "200 K": 0.146, "250 K": 0.148, "300 K": 0.15, "400 K": 0.151, "500 K": 0.152, "600 K": 0.153}}, "dielectric_response": {"method": "Perturbation theory in r²SCAN+rVV10 by our DFT code, on one shifted k-point, with the ions' part from the harmonic modes at Γ. One soft mode can dominate that part in a cell.", "known_error": "These weren't checked against measurements, and defect levels in a quenched cell's gap can inflate them. In 99 chalcogenide cells the electronic constant was a median 6% above that of a method in VASP, and the static one 9%.", "electronic_dielectric_constant": 8.32, "static_dielectric_constant": 14.7, "mean_born_charges_e": {"Ge": 2.73, "S": -1.44, "Te": 0.83}}, "run_times": ["r²SCAN+rVV10 relaxation, perturbation theory with a field and Allen–Feldman sums in our DFT code (100 atoms): 901 s on 16 vCPUs (AMD EPYC)."]}